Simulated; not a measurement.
{"formula": "C11H10BrN3O", "space_group": "P-1", "property": "electric field gradients and quadrupole couplings", "method": {"name": "r²SCAN+rVV10", "program": "dft", "known_error": "In our tests on 74 crystals, 83 quadrupole couplings of various elements lay typically 10% from the measured ones, and within 25% four times in five, though small ones can be far off."}, "notes": ["The gradients are for atoms at rest. Vzz is the tensor's principal value of largest size. A coupling is the size of eQVzz/h, for the isotope's tabulated quadrupole moment Q (Stone, IAEA, INDC(NDS)-0833, 2021). A site's number counts its element's sites in the structure's order.", "Our tests had no ²H, and no ¹⁴N in a molecule. Where water or a CH₃, NH₃ or NH₄ group turns, a measured coupling is an average, and can be far smaller.", "The remaining notes are on the crystal's structure and ground state.", "In a crystal of molecules, the gap in r²SCAN+rVV10 was typically 35 to 45% narrower than by G₀W₀ in our tests."], "caution": "Some of these results are doubtful; see the notes after them.", "structure": {"cell": {"a": 5.464, "b": 6.451, "c": 15.085, "alpha": 85.95, "beta": 79.81, "gamma": 89.36}, "sites": [["C", "2i", -0.0051, 0.1156, 0.347], ["C", "2i", 0.153, 0.7107, 0.6643], ["C", "2i", 0.1753, 0.0794, 0.4076], ["C", "2i", 0.2107, 0.5265, 0.6115], ["C", "2i", 0.2803, 0.4183, 0.1224], ["C", "2i", 0.3355, 0.4105, 0.8062], ["C", "2i", 0.3235, 0.8825, 0.3995], ["C", "2i", 0.3453, 0.6264, 0.104], ["C", "2i", 0.3992, 0.619, 0.7871], ["C", "2i", 0.41, 0.2948, 0.1773], ["C", "2i", 0.4649, 0.2865, 0.8609], ["H", "2i", 0.1135, 0.3875, 0.6452], ["H", "2i", 0.1548, 0.5542, 0.5462], ["H", "2i", 0.134, 0.3521, 0.0933], ["H", "2i", 0.1816, 0.3442, 0.7814], ["H", "2i", 0.1982, 0.7488, 0.4126], ["H", "2i", 0.365, 0.1316, 0.1913], ["H", "2i", 0.4099, 0.494, 0.6019], ["H", "2i", 0.4238, 0.8741, 0.3303], ["H", "2i", 0.4114, 0.1257, 0.8774], ["H", "2i", 0.4539, 0.8748, 0.4465], ["O", "2i", 0.2077, 0.209, 0.4601], ["N", "2i", 0.0291, 0.0174, 0.7175], ["N", "2i", 0.1766, 0.9379, 0.7687], ["N", "2i", 0.2544, 0.7497, 0.737], ["Br", "2i", 0.1772, 0.7976, 0.0268]], "relaxed_in": "r²SCAN+rVV10", "starting_structure": "a measured one from the Crystallography Open Database"}, "values": {"sites": {"C1": {"Vzz_1e21_V_per_m2": -1.28, "asymmetry": 0.18}, "C2": {"Vzz_1e21_V_per_m2": -2.92, "asymmetry": 0.38}, "C3": {"Vzz_1e21_V_per_m2": 4.9, "asymmetry": 0.19}, "C4": {"Vzz_1e21_V_per_m2": 1.55, "asymmetry": 0.45}, "C5": {"Vzz_1e21_V_per_m2": 2.58, "asymmetry": 0.22}, "C6": {"Vzz_1e21_V_per_m2": 2.88, "asymmetry": 0.19}, "C7": {"Vzz_1e21_V_per_m2": -0.75, "asymmetry": 0.93}, "C8": {"Vzz_1e21_V_per_m2": -3.52, "asymmetry": 0.55}, "C9": {"Vzz_1e21_V_per_m2": -2.9, "asymmetry": 0.61}, "C10": {"Vzz_1e21_V_per_m2": 2.78, "asymmetry": 0.18}, "C11": {"Vzz_1e21_V_per_m2": 2.8, "asymmetry": 0.23}, "H1": {"Vzz_1e21_V_per_m2": 2.7, "asymmetry": 0.03, "isotope": "2H", "quadrupole_coupling_size_MHz": 0.187, "highest_NQR_line_MHz": 0.141}, "H2": {"Vzz_1e21_V_per_m2": 2.85, "asymmetry": 0.03, "isotope": "2H", "quadrupole_coupling_size_MHz": 0.197, "highest_NQR_line_MHz": 0.149}, "H3": {"Vzz_1e21_V_per_m2": 2.85, "asymmetry": 0.06, "isotope": "2H", "quadrupole_coupling_size_MHz": 0.197, "highest_NQR_line_MHz": 0.151}, "H4": {"Vzz_1e21_V_per_m2": 2.82, "asymmetry": 0.06, "isotope": "2H", "quadrupole_coupling_size_MHz": 0.195, "highest_NQR_line_MHz": 0.149}, "H5": {"Vzz_1e21_V_per_m2": 2.8, "asymmetry": 0.03, "isotope": "2H", "quadrupole_coupling_size_MHz": 0.194, "highest_NQR_line_MHz": 0.147}, "H6": {"Vzz_1e21_V_per_m2": 2.85, "asymmetry": 0.06, "isotope": "2H", "quadrupole_coupling_size_MHz": 0.197, "highest_NQR_line_MHz": 0.151}, "H7": {"Vzz_1e21_V_per_m2": 2.77, "asymmetry": 0.05, "isotope": "2H", "quadrupole_coupling_size_MHz": 0.192, "highest_NQR_line_MHz": 0.146}, "H8": {"Vzz_1e21_V_per_m2": 2.76, "asymmetry": 0.04, "isotope": "2H", "quadrupole_coupling_size_MHz": 0.191, "highest_NQR_line_MHz": 0.145}, "H9": {"Vzz_1e21_V_per_m2": 2.86, "asymmetry": 0.05, "isotope": "2H", "quadrupole_coupling_size_MHz": 0.198, "highest_NQR_line_MHz": 0.151}, "H10": {"Vzz_1e21_V_per_m2": 2.71, "asymmetry": 0.03, "isotope": "2H", "quadrupole_coupling_size_MHz": 0.187, "highest_NQR_line_MHz": 0.142}, "O": {"Vzz_1e21_V_per_m2": -18.2, "asymmetry": 0.23, "isotope": "17O", "quadrupole_coupling_size_MHz": 11.3, "highest_NQR_line_MHz": 3.34}, "N1": {"Vzz_1e21_V_per_m2": -9.55, "asymmetry": 0.05, "isotope": "14N", "quadrupole_coupling_size_MHz": 4.72, "highest_NQR_line_MHz": 3.6}, "N2": {"Vzz_1e21_V_per_m2": -8.48, "asymmetry": 0.95, "isotope": "14N", "quadrupole_coupling_size_MHz": 4.19, "highest_NQR_line_MHz": 4.14}, "N3": {"Vzz_1e21_V_per_m2": -5.45, "asymmetry": 0.47, "isotope": "14N", "quadrupole_coupling_size_MHz": 2.69, "highest_NQR_line_MHz": 2.34}, "Br": {"Vzz_1e21_V_per_m2": 74.3, "asymmetry": 0.08, "Vzz_axis": "towards a neighbouring C", "isotope": "79Br", "quadrupole_coupling_size_MHz": 554, "highest_NQR_line_MHz": 277}}}, "ground_state": {"method": "r²SCAN+rVV10", "program": "dft", "energy_above_hull_meV_per_atom": 306, "magnetic_order": "none"}, "notes_on_the_results": {"notes": ["By Löwdin's projections, Br's p orbital along the axis of Vzz holds 1.20 electrons, and the two across it 1.94 each on average. These counts move charge from anions to cations, so they compare only between sites with like neighbours, and to about 0.03 electron. In our tests such counts followed large changes of a gradient, but not always those of about 10%.", "Where the asymmetry is near 1, Vzz's sign and axis say little.", "The remaining notes are on the crystal's structure and ground state.", "Its volume ends 5% smaller than in the measured structure from which it began. The calculation leaves out thermal and zero-point expansion."]}, "run_times": {"this_property": ["r²SCAN+rVV10 single point with electric field gradients (52 atoms, 80 k-points): 21 s on 16 vCPUs (AMD EPYC).", "r²SCAN+rVV10 single point (52 atoms, 80 k-points): 32 s on 16 vCPUs (AMD EPYC).", "Together these used 14 vCPU-minutes."]}}